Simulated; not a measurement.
{"formula": "CrSiSe3", "space_group": "R-3", "property": "one free layer's structure and bands, and the energy to peel it off the crystal", "method": {"name": "r²SCAN+rVV10, with HSE06 for the gap that is marked so", "program": "dft", "known_error": "Layers with moments or a Hubbard U are all but untested against measurement, and in our tests of r²SCAN+rVV10 on others its exfoliation energies lay within the wide scatter of measurements for three crystals and 35% under the one measurement for a fourth, the gaps of 11 monolayers were on average a fifth narrower than tunnelling spectra give on a substrate (which itself narrows them), and the ionisation energies of three dichalcogenides were within 0.15 eV of the usual values on a substrate, so that with the narrow gaps their affinities came out 0.4 to 0.6 eV too large, while wide-gap BN's ionisation energy was 1.5 eV too small. Those tests were all without HSE06."}, "notes": ["The layer's values leave out spin–orbit coupling.", "The free layer keeps the order of spins that it has within the crystal, and no other was tried.", "The shortest contact between the crystal's layers is Se–Se.", "The layer was relaxed with about 14 Å of vacuum between its images, keeping its symmetry, and wasn't tested for distortions or unstable vibrations. Its cell is converged to about 0.3% by its stress, with any steps made between relaxations in fixed cells.", "The space group and the ground state are the bulk crystal's, as are the sizes of the errors in the later notes, though their warnings about the method hold for the layer too.", "The remaining notes are on the crystal's structure and ground state.", "Without a U, the gap in r²SCAN+rVV10 of a compound with moments on an open d shell can be several times too narrow.", "r²SCAN+rVV10 can choose the wrong magnetic order, or give one to a crystal that really has none."], "caution": "Some of these results are doubtful; see the notes after them.", "values": {"exfoliation_energy_meV_per_Å2": 18.4, "exfoliation_energy_meV_per_atom": 62, "layer_band_gap_eV": 1.62, "layer_gap_is_direct": false, "layer_least_direct_gap_eV": 1.93, "layer_valence_top_at": "Γ", "layer_conduction_bottom_at": "a point 0.5 of the way from Γ to K", "layer_band_gap_hse06_eV": 2.14, "layer_ionisation_energy_eV": 6.0, "layer_electron_affinity_eV": 4.38, "layer_magnetic_order": "antiferromagnetic", "layer_thickness_between_outermost_nuclei_Å": 3.29, "layer_strain_when_freed_percent": -0.2, "layer_spacing_in_the_crystal_Å": 6.58, "shortest_contact_between_layers_Å": 3.87}, "structure": {"free_layer": {"layer_group_in_its_standard_setting": "p-31m", "cell": {"a": 6.205, "b": 6.205, "gamma": 120.0}, "columns": ["element", "x", "y", "height_Å", "moment_within_its_sphere_μB"], "atoms": [["Cr", 0.3333, 0.6667, 0.0, -2.92], ["Cr", 0.6667, 0.3333, 0.0, 2.92], ["Si", 0.0, 0.0, -1.114, 0.0], ["Si", 0.0, 0.0, 1.114, 0.0], ["Se", 0.0, 0.3581, -1.643, 0.0], ["Se", 0.3581, 0.0, -1.643, 0.0], ["Se", 0.6419, 0.6419, -1.643, 0.0], ["Se", 0.0, 0.6419, 1.643, 0.0], ["Se", 0.3581, 0.3581, 1.643, 0.0], ["Se", 0.6419, 0.0, 1.643, 0.0]], "relaxed_in": "r²SCAN+rVV10"}, "bulk_crystal": {"cell": {"a": 6.215, "c": 19.743}, "sites": [["Cr", "6c", 0, 0, 0.1663], ["Si", "6c", 0, 0, 0.4434], ["Se", "18f", 0.0014, 0.3588, 0.4171]], "relaxed_in": "r²SCAN+rVV10", "starting_structure": "a calculated one, made by putting other elements into a structure from the Materials Project or the Crystallography Open Database and relaxing it with the learned potential PET-OMat"}}, "ground_state": {"method": "r²SCAN+rVV10", "program": "dft", "energy_above_hull_meV_per_atom": 0, "magnetic_order": "antiferromagnetic"}, "notes_on_the_results": {"notes": ["Where the edges lie is less sure than the gap, since other valleys may come close.", "In HSE06, by the DFT code, at the same positions and without spin–orbit coupling, the layer's gap is 2.14 eV. The crystal's gap in HSE06 is 2.06 eV."]}, "run_times": {"this_property": ["r²SCAN+rVV10 single point, 6 runs (10 atoms, spin-polarised): from 21 s (16 k-points, cell with vacuum) to 54 s (80 k-points) on 4 vCPUs (AMD EPYC), summing to 3.3 min.", "r²SCAN+rVV10 single point, 2 runs (10 atoms, 80 k-points, spin-polarised): 12 to 16 s each on 16 vCPUs (AMD EPYC).", "r²SCAN+rVV10 relaxation in a fixed cell, 3 runs (10 atoms, 16 k-points, spin-polarised, cell with vacuum, 5 steps): 10 to 16 s each on 16 vCPUs (AMD EPYC), summing to 36 s.", "r²SCAN+rVV10 single point with band energies, 3 runs (10 atoms, 16 k-points, spin-polarised, cell with vacuum): from 15 s (bands at 18 k-points) to 25 s (bands at 36 k-points) on 16 vCPUs (AMD EPYC), summing to 62 s.", "HSE06 single point with band energies, 2 runs (10 atoms, spin-polarised): 2.5 min (50 k-points, bands at 3 k-points) and 3.1 min (12 k-points, bands at 6 k-points, cell with vacuum) on 16 vCPUs.", "Together these used 2.3 vCPU-hours."]}}